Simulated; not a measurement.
{"formula": "CsNi2Se3", "space_group": "P-3m1", "property": "relaxed structure and formation energy", "method": {"name": "r²SCAN+rVV10", "program": "dft"}, "notes": ["A learned potential took the relaxation's first steps, and DFT finished it. No distortion of lower symmetry was looked for, except any that an order of spins or orbitals brings, so the crystal may be unstable against one.", "The hull is built from a list of measured and predicted phases of these elements, in the same method. Most of those were relaxed by a learned potential and then loosely by DFT, which in a few left the potential's cell as it was.", "In our tests the cohesive energies of 22 transition metals missed by 0.4 eV per atom on average, and a compound carries its elements' errors in proportion.", "A label such as Ni1 counts that element's sites, in the structure's order.", "The formation energy is relative to bcc Cs, ferromagnetic fcc Ni and trigonal Se."], "caution": "Some of these results are doubtful; see the notes after them.", "values": {"formation_energy_eV_per_atom": -0.659, "energy_above_hull_meV_per_atom": 14, "cohesive_energy_eV_per_atom": 3.78, "band_gap_eV": 0.63, "gap_is_direct": false, "least_direct_gap_eV": 0.67, "density_g_per_cm3": 5.33, "volume_Å3_per_atom": 25.28, "magnetic_order": "none", "dimensions_of_bonding": 3, "is_polar": false, "nearest_neighbours_Å": {"Ni–Se": 2.32, "Cs–Ni": 3.49}, "neighbours": {"Cs": "3 Ni at 3.49 Å, 9 Se (3 at 3.73 and 6 at 3.86 Å) and 3 Cs at 4.30 Å [3 more Se at 4.49 Å]", "Ni1": "6 Se at 2.38 Å [NiSe₆ octahedron, angles 83 to 97°]", "Ni2": "4 Se at 2.32 Å, 6 Ni at 3.48 Å and 2 Cs at 3.49 Å", "Se": "3 Ni (2 at 2.32 and 1 at 2.38 Å) and 3 Cs (1 at 3.73 and 2 at 3.86 Å)"}, "lowest_mixture_of_other_formulas": [{"formula": "Cs2Ni3Se4", "space_group": "Fmmm", "share_of_atoms": 0.75, "formation_energy_eV_per_atom": -0.782, "structure_is_from": "the Materials Project"}, {"formula": "NiSe2", "space_group": "Pa-3", "share_of_atoms": 0.25, "formation_energy_eV_per_atom": -0.346, "structure_is_from": "the Materials Project"}], "energy_above_that_mixture_meV_per_atom": 14}, "structure": {"cell": {"a": 6.969, "c": 7.211}, "sites": [["Cs", "2d", "1/3", "2/3", 0.3949], ["Ni", "1a", 0, 0, 0], ["Ni", "3e", 0.5, 0, 0], ["Se", "6i", 0.1708, 0.8292, 0.8349]], "relaxed_in": "r²SCAN+rVV10", "before_relaxation": {"source": "a calculated one from the Alexandria database", "space_group": "P-3m1", "cell": {"a": 7.142, "c": 7.384}, "sites": [["Cs", "2d", "1/3", "2/3", 0.3924], ["Ni", "1a", 0, 0, 0], ["Ni", "3e", 0.5, 0, 0], ["Se", "6i", 0.1722, 0.8278, 0.8443]]}}, "notes_on_the_results": {"notes": ["With a gap as narrow as this crystal's, r²SCAN+rVV10 can put the wrong valley lowest, as it does in Ge.", "Through its 6 Se, Ni1 shares edges with 6 Ni. Through its 4 Se, Ni2 shares edges with 2 Ni, and corners with 4 Ni (Ni–Se–Ni 98°). That count leaves out Cs.", "Another structure of this formula, one built by analogy with a form of CsPt₂Se₃, in space group R-3m, lies 7 meV per atom below the crystal. That structure has a formation energy of −0.666 eV per atom and 24.9 Å³ per atom, and is listed with 12 atoms in its primitive cell. On its own mesh of k-points, that structure's gap is 0.6 eV in r²SCAN+rVV10 (a full calculation, which looks between those k-points, may find it up to 1 eV narrower, or closed).", "No lower state came from starting with parallel spins.", "The band gap is indirect, from K to M. The least direct gap lies at M.", "At its size, the gap in r²SCAN+rVV10 is typically 20 to 40% too narrow, by our tests, and can be under half the real one."], "on_the_method": {"known_error": "On compounds with a large volume per atom in our tests, it missed measured formation enthalpies by 0.06 eV per atom and volumes by 1.7% on average. Its competing phases and elements may have used any of our builds. Put on one zero, their energies agreed within 0.13 meV per atom in nine of ten, but about one magnetic run in fifty ended in another state."}}, "run_times": {"relaxation_and_ground_state": ["The learned potential PET-OMat, first guess at the structure, which DFT may not use (12 atoms): 9 s on 4 vCPUs (Intel Xeon).", "r²SCAN+rVV10 single point, 5 runs (12 atoms): from 12 s (48 k-points, light settings) to 25 s (144 k-points) on 4 vCPUs (Intel Xeon), summing to 99 s.", "r²SCAN+rVV10 relaxation (12 atoms, 72 k-points, 5 steps): 13 s on 16 vCPUs (Intel Xeon).", "r²SCAN+rVV10 single point with band energies, 2 runs (12 atoms, 5×5×5 k-mesh): 10 s (bands at 31 k-points) and 16 s (bands at 76 k-points) on 16 vCPUs (Intel Xeon).", "r²SCAN+rVV10 single point with band energies (12 atoms, 5×5×5 k-mesh, bands at 11 k-points): 33 s on 4 vCPUs (Intel Xeon).", "Together these used 20 vCPU-minutes."]}}